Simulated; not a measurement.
{"formula": "C16H8F3NS3", "space_group": "P-1", "property": "orbital make-up of the electronic states", "method": {"name": "r²SCAN+rVV10, with Löwdin's projections of the states", "program": "our DFT code", "known_error": "In our tests on 61 crystals, our DFT code and VASP agreed within 0.05 eV on a centre and 1 point on a share nine times in ten, but another choice of orbitals often changes a share by 10 to 60% of itself, and typically moves a centre by 0.1 eV, or by 0.3 for an early metal's d and 0.7 for a metal's p."}, "notes": ["Our DFT code projects the states on free atoms' orbitals, made orthogonal by Löwdin's method, and our own script averages over energy, so counts and shares are approximate.", "A shell's centre is the mean energy of the middle 80% of its filled states, over all its element's atoms, and its marks are the means around their 10% and 90% points. Its count includes its share of the bonds, so a formally empty shell has one too.", "Energies are from the valence-band top, and states are counted down to −12 eV. A shell may have gaps between its marks, so its centre is a mean and needn't be a level. Weight in a distant band can pull a mark far out, and the centre too.", "The shares of the highest filled and the lowest empty state are means over any states that are degenerate with them. Those within 0.3 eV can differ, since a flatter band nearby can outweigh that state.", "The rest of the states lies in shells that aren't named, such as most elements' outer s, or in no orbital, as between the atoms."], "caution": "Some of these results are doubtful; see the notes after them.", "values": {"filled_shells": {"C 2p": {"electrons_per_atom": 2.6, "centre_eV": -5.51, "lower_mark_eV": -10.2, "upper_mark_eV": -1.7}, "H 1s": {"electrons_per_atom": 0.7, "centre_eV": -6.34, "lower_mark_eV": -10.3, "upper_mark_eV": -3.6}, "N 2p": {"electrons_per_atom": 3.5, "centre_eV": -4.17, "lower_mark_eV": -9.1, "upper_mark_eV": -1.7}, "S 3p": {"electrons_per_atom": 3.8, "centre_eV": -3.92, "lower_mark_eV": -7.8, "upper_mark_eV": -0.9}, "F 2p": {"electrons_per_atom": 5.1, "centre_eV": -6.66, "lower_mark_eV": -10.2, "upper_mark_eV": -4.8}}, "shares_within_0.3_eV_of_the_valence_band_top_percent": {"C 2p": 61, "S 3p": 32, "N 2p": 3, "the rest": 3}, "shares_within_0.3_eV_of_the_conduction_band_bottom_percent": {"S 3p": 46, "C 2p": 42, "N 2p": 1, "the rest": 11}, "shares_of_the_highest_filled_state_percent": {"C 2p": 65, "S 3p": 28, "N 2p": 4, "the rest": 3}, "shares_of_the_lowest_empty_state_percent": {"S 3p": 45, "C 2p": 42, "the rest": 12}}, "structure": {"cell": {"a": 4.154, "b": 12.86, "c": 13.436, "alpha": 78, "beta": 88.62, "gamma": 87.47}, "sites": [["C", "2i", 0.0008, 0.277, 0.455], ["C", "2i", 0.0106, 0.2903, 0.9293], ["C", "2i", 0.0766, 0.364, 0.8405], ["C", "2i", 0.0766, 0.3824, 0.452], ["C", "2i", 0.106, 0.1838, 0.9384], ["C", "2i", 0.1119, 0.2281, 0.3762], ["C", "2i", 0.1625, 0.6733, 0.9843], ["C", "2i", 0.1905, 0.7783, 0.46], ["C", "2i", 0.2404, 0.3311, 0.7608], ["C", "2i", 0.2546, 0.4383, 0.3714], ["C", "2i", 0.2769, 0.1516, 0.859], ["C", "2i", 0.2914, 0.2839, 0.2959], ["C", "2i", 0.3485, 0.2253, 0.7687], ["C", "2i", 0.3621, 0.3893, 0.2928], ["C", "2i", 0.4803, 0.8068, 0.3167], ["C", "2i", 0.4822, 0.9081, 0.3365], ["H", "2i", -0.0031, 0.4466, 0.8333], ["H", "2i", -0.0068, 0.4185, 0.5142], ["H", "2i", 0.0475, 0.1258, 1.0065], ["H", "2i", 0.056, 0.1463, 0.3768], ["H", "2i", 0.2839, 0.3872, 0.6902], ["H", "2i", 0.3088, 0.5204, 0.37], ["H", "2i", 0.3758, 0.2452, 0.2354], ["H", "2i", 0.5029, 0.4325, 0.2297], ["N", "2i", 0.3151, 0.7356, 0.387], ["S", "2i", 0.2708, 0.913, 0.4468], ["S", "2i", 0.3254, 0.9848, 0.7383], ["S", "2i", 0.432, 0.0186, 0.8772], ["F", "2i", 0.0385, 0.3612, 0.0783], ["F", "2i", 0.3266, 0.7524, 0.925], ["F", "2i", 0.3735, 0.5922, 0.0172]], "relaxed_in": "r²SCAN+rVV10", "starting_structure": "a measured one from the Crystallography Open Database"}, "ground_state": {"method": "r²SCAN+rVV10", "program": "our DFT code", "energy_above_hull_meV_per_atom": 270, "magnetic_order": "none"}, "notes_on_the_results": {"notes": ["What a shell has below the lowest energy that is counted, as in the 2s bands of N, O and F, is left out, so its count can be short. That limit may run through a band here, so the marks and centres of C 2p, H 1s and F 2p may depend on it.", "The remaining notes are on the crystal's structure and ground state.", "In our tests on crystals of molecules, so narrow a gap in r²SCAN+rVV10 was typically 25 to 40% narrower than HSE06's, which may itself be too narrow."]}, "run_times": {"this_property": ["Our DFT code, r²SCAN+rVV10 single point with density of states (62 atoms, 54 k-points, 350-point k-mesh for the density of states): 3.8 min on 16 vCPUs (AMD EPYC)."]}}